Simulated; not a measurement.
{"formula": "K2TiF8", "space_group": "C2/m", "property": "relaxed structure and formation energy", "method": {"name": "r²SCAN", "program": "dft", "known_error": "On oxides and halides in our tests, it missed measured formation enthalpies by 0.07 eV per atom and volumes by 1% on average. Its competing phases and elements may have used any of our builds. Put on one zero, their energies agreed within 0.13 meV per atom in nine of ten, but about one magnetic run in fifty ended in another state."}, "notes": ["The hull is built from a list of measured and predicted phases of these elements, in the same method. Most of those were relaxed by a learned potential and then loosely by DFT, which in a few left the potential's cell as it was.", "In our tests the cohesive energies of 22 transition metals missed by 0.4 eV per atom on average, and a compound carries its elements' errors in proportion.", "A label such as F1 counts that element's sites, in the structure's order.", "The formation energy is relative to bcc K, ω-Ti (lower in r²SCAN than its usual form) and F₂ molecules.", "Our list of phases has no other structure of this formula, so none was compared.", "The gap of a halide in r²SCAN is typically 25 to 35% too narrow, by our tests."], "structure": {"cell": {"a": 10.574, "b": 5.844, "c": 6.538, "beta": 118.84}, "sites": [["K", "4i", 0.252, 0, 0.7531], ["Ti", "2a", 0, 0, 0], ["F", "4i", 0.165, 0, 0.2988], ["F", "4i", 0.4248, 0, 0.4603], ["F", "8j", 0.0838, 0.2242, 0.9011]], "relaxed_in": "r²SCAN", "before_relaxation": {"source": "a calculated one from the Alexandria database", "space_group": "C2/m", "cell": {"a": 10.898, "b": 6.475, "c": 6.474, "beta": 121.69}, "sites": [["K", "4i", 0.2562, 0, 0.7806], ["Ti", "2a", 0, 0, 0], ["F", "4i", 0.1686, 0, 0.3174], ["F", "4i", 0.4233, 0, 0.4571], ["F", "8j", 0.0832, 0.2053, 0.9043]]}}, "values": {"formation_energy_eV_per_atom": -2.876, "energy_above_hull_meV_per_atom": 24, "cohesive_energy_eV_per_atom": 4.1, "band_gap_eV": 3.74, "gap_is_direct": false, "least_direct_gap_eV": 3.76, "density_g_per_cm3": 2.61, "volume_Å3_per_atom": 16.09, "magnetic_order": "none", "dimensions_of_bonding": 3, "is_polar": false, "nearest_neighbours_Å": {"F–F": 1.41, "Ti–F": 1.86, "K–F": 2.63}, "neighbours": {"K": "8 F (5 at 2.63 to 2.73 and 3 at 3.12 to 3.22 Å) [2 more F at 3.39 Å]", "Ti": "6 F (4 at 1.86 and 2 at 1.89 Å) [TiF₆ octahedron]", "F1": "1 Ti at 1.89 Å and 3 K (1 at 2.65 and 2 at 3.12 Å)", "F2": "1 F at 1.41 Å and 1 K at 3.22 Å", "F3": "1 Ti at 1.86 Å and 2 K at 2.63 and 2.73 Å"}, "shortest_distances_of_other_pairs_Å": {"K–Ti": 3.72}, "lowest_mixture_of_other_formulas": [{"formula": "K2TiF6", "space_group": "P-3m1", "share_of_atoms": 0.818, "formation_energy_eV_per_atom": -3.534, "structure_is_from": "the Materials Project"}, {"formula": "F2", "space_group": "C2/c", "share_of_atoms": 0.182, "formation_energy_eV_per_atom": -0.048, "structure_is_from": "the Materials Project"}], "energy_above_that_mixture_meV_per_atom": 24}, "notes_on_the_results": {"notes": ["DFT reaches this structure both by itself and after a learned potential has taken the relaxation's first steps. No distortion of lower symmetry was looked for, except any that an order of spins or orbitals brings, so the crystal may be unstable against one.", "No moments survive from a start with parallel spins.", "The band gap is indirect, from the zone-boundary point k = (1, 0, 0) to the zone-boundary point k = (1, 0, −0.5). The least direct gap lies at the zone-boundary point k = (1, 0, −0.5). Here k is in the reciprocal axes of the conventional cell."]}, "run_times": {"relaxation_and_ground_state": ["The learned potential PET-MAD, first guess at the structure, which DFT may not use (11 atoms): 15 s on 4 vCPUs (Intel Xeon).", "r²SCAN single point, 2 runs (11 atoms, 48 k-points, spin-polarised): 10 to 11 s each on 4 vCPUs (AMD EPYC).", "r²SCAN relaxation, 3 runs (11 atoms): from 11 s (3×3×3 k-mesh, 7 steps) to 16 s (48 k-points, 8 steps) on 4 vCPUs (AMD EPYC), summing to 42 s.", "r²SCAN relaxation (11 atoms, 240 k-points, 2 steps): 7 s on 16 vCPUs (AMD EPYC).", "r²SCAN single point with band energies (11 atoms, 48 k-points, bands at 116 k-points): 6 s on 16 vCPUs (Intel Xeon).", "r²SCAN single point with band energies (11 atoms, 48 k-points, bands at 33 k-points): 10 s on 4 vCPUs (Intel Xeon).", "Together these used 9.3 vCPU-minutes."]}}